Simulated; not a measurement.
{"formula": "Ce3Rh4Si4", "space_group": "Immm", "property": "a calculation that gave no result", "of": {"calculation": "magnetocrystalline anisotropy", "settings": {"functional": "r2SCAN", "self-consistent": false}}, "method": {"name": "magnetocrystalline anisotropy, for the crystal as relaxed in r²SCAN", "program": "dft"}, "notes": ["The remaining notes are on the crystal's structure and ground state.", "r²SCAN leaves the 4f electron of trivalent Ce at the Fermi level, which can make an insulator a metal. A partly filled 4f shell has several states in r²SCAN, and a calculation can end in one that is up to 0.1 eV per atom above the lowest.", "r²SCAN can give a metal moments that are too large, or that the real one lacks, and can choose the wrong order."], "caution": "The crystal's structure or ground state is in some doubt; see the notes after the results.", "structure": {"cell": {"a": 4.046, "b": 4.165, "c": 24.442}, "sites": [["Ce", "2a", 0, 0, 0], ["Ce", "4j", 0.5, 0, 0.3557], ["Rh", "4i", 0, 0, 0.2499], ["Rh", "4j", 0.5, 0, 0.0995], ["Si", "4i", 0, 0, 0.4516], ["Si", "4j", 0.5, 0, 0.1986]], "relaxed_in": "r²SCAN", "starting_structure": "a calculated one from the Materials Project"}, "ground_state": {"method": "r²SCAN", "program": "dft", "energy_above_hull_meV_per_atom": 3, "magnetic_order": "ferromagnetic", "kind_of_order_is_decided_in_this_method": false}, "notes_on_the_results": {"notes": ["The anisotropy is not settled, since the spins' response to spin–orbit coupling could not be solved.", "The remaining notes are on the crystal's structure and ground state.", "The magnetic order is undecided, since the lowest states are too close to rank with confidence."]}, "run_times": {"this_calculation": ["r²SCAN single point with force-theorem magnetic anisotropy, stopped by an error (11 atoms, 200 k-points, spin-polarised): 79 s on 16 vCPUs (AMD EPYC)."]}}